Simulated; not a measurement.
{"series": "Core levels after a step on bare Ni(111): a precursor of Mo dissociates at its bond to Cl", "what_changes": "the rest of the precursor", "about": "These values are gathered from the members' own records, and the series may have further members that aren't given here. A pair of members is compared in the methods that have both. The methods disagree on it if two put it in opposite orders, each by more than any stated margin, and it's otherwise too close to tell if one is within that margin. Signs are counted likewise. A percentage is null where the mean size is within the margin. Agreement between methods doesn't show that they're right.", "quantities": [{"quantity": "Mo 3d5/2 binding energy from the Fermi level, in eV", "methods_and_checks": ["Plane-wave PAW DFT in VASP 6.6.1, as the difference of total energies with and without a core hole, corrected on a surface for the hole's periodic images. Each functional takes the same structure, which r²SCAN+rVV10 in our DFT code relaxed, mostly from a learned potential's proposal. Each element's binding energies are tied to one measured line, so the functionals' agreement on their size shows little, and it's their changes between members that test them. The runs have a frozen core, and on our test molecules r²SCAN's 2p shifts of Al, Si, P and S were on average 6 to 7% larger than all-electron PySCF's, by up to 0.6 eV, and some metals' were off by as large a share or more. A small shift whose initial- and final-state parts nearly cancel can be off by a larger one. A member with unlike atoms of an element gives the sort that its note names. Unless the quantity names an element, that atom can be of another element from one member to the next, as the one that binds comes first. Outside metals each face has its own zero, its vacuum level, so a change of binding energy between faces includes that of their potentials, and spectra wouldn't show it as it stands. Members can differ in their site and coverage, and their own records have the known errors."], "members": [{"member": "MoCl₅", "note": "3d5/2 of Mo in Cl4Mo, bonded to 4 Cl, and to 3 Ni of the surface; its own record has a doubt; its sort is unchecked against measurements", "r²SCAN": 228.0, "RPBE": 227.99, "PBEsol": 228.04}, {"member": "MoO₂Cl₂", "note": "3d5/2 of Mo in ClMoO2, bonded to 2 O and Cl, and to Ni of the surface; its sort is unchecked against measurements", "r²SCAN": 229.51, "RPBE": 229.36, "PBEsol": 229.33}], "agreement": {"margin": 0.1, "all methods": {"on_each_member's_sign": {"agree": 2, "disagree": 0}, "on_each_pair's_order": {"agree": 1, "disagree": 0}}, "RPBE against r²SCAN": {"on_each_member's_sign": {"agree": 2, "disagree": 0}, "on_each_pair's_order": {"agree": 1, "disagree": 0}, "mean_difference": -0.08, "mean_absolute_difference_as_percent_of_the_mean_size": 0.0, "mean_absolute_difference_in_changes_between_members_as_percent_of_their_mean_size": 9.3}, "PBEsol against r²SCAN": {"on_each_member's_sign": {"agree": 2, "disagree": 0}, "on_each_pair's_order": {"agree": 1, "disagree": 0}, "mean_difference": -0.07, "mean_absolute_difference_as_percent_of_the_mean_size": 0.0, "mean_absolute_difference_in_changes_between_members_as_percent_of_their_mean_size": 14.6}}}, {"quantity": "Cl 2p3/2 binding energy from the Fermi level, in eV", "methods_and_checks": ["Plane-wave PAW DFT in VASP 6.6.1, as the difference of total energies with and without a core hole, corrected on a surface for the hole's periodic images. Each functional takes the same structure, which r²SCAN+rVV10 in our DFT code relaxed, mostly from a learned potential's proposal. Each element's binding energies are tied to one measured line, so the functionals' agreement on their size shows little, and it's their changes between members that test them. The runs have a frozen core, and on our test molecules r²SCAN's 2p shifts of Al, Si, P and S were on average 6 to 7% larger than all-electron PySCF's, by up to 0.6 eV, and some metals' were off by as large a share or more. A small shift whose initial- and final-state parts nearly cancel can be off by a larger one. A member with unlike atoms of an element gives the sort that its note names. Unless the quantity names an element, that atom can be of another element from one member to the next, as the one that binds comes first. Outside metals each face has its own zero, its vacuum level, so a change of binding energy between faces includes that of their potentials, and spectra wouldn't show it as it stands. Members can differ in their site and coverage, and their own records have the known errors."], "members": [{"member": "MoCl₅", "note": "2p3/2 of Cl, bonded to 3 Ni of the surface; its sort is unchecked against measurements", "r²SCAN": 198.53, "RPBE": 198.48, "PBEsol": 198.51}, {"member": "MoO₂Cl₂", "note": "2p3/2 of Cl, bonded to 3 Ni of the surface; its sort is unchecked against measurements", "r²SCAN": 198.6, "RPBE": 198.58, "PBEsol": 198.59}], "agreement": {"margin": 0.1, "all methods": {"on_each_member's_sign": {"agree": 2, "disagree": 0}, "on_each_pair's_order": {"agree": 0, "disagree": 0, "too_close_to_tell": 1}}, "RPBE against r²SCAN": {"on_each_member's_sign": {"agree": 2, "disagree": 0}, "on_each_pair's_order": {"agree": 0, "disagree": 0, "too_close_to_tell": 1}, "mean_difference": -0.035, "mean_absolute_difference_as_percent_of_the_mean_size": 0.0, "mean_absolute_difference_in_changes_between_members_as_percent_of_their_mean_size": null}, "PBEsol against r²SCAN": {"on_each_member's_sign": {"agree": 2, "disagree": 0}, "on_each_pair's_order": {"agree": 0, "disagree": 0, "too_close_to_tell": 1}, "mean_difference": -0.015, "mean_absolute_difference_as_percent_of_the_mean_size": 0.0, "mean_absolute_difference_in_changes_between_members_as_percent_of_their_mean_size": null}}}, {"quantity": "shift from the substrate's own line, of a surface atom that the species has changed, in eV", "methods_and_checks": ["Plane-wave PAW DFT in VASP 6.6.1, as the difference of total energies with and without a core hole, corrected on a surface for the hole's periodic images. Each functional takes the same structure, which r²SCAN+rVV10 in our DFT code relaxed, mostly from a learned potential's proposal. Each element's binding energies are tied to one measured line, so the functionals' agreement on their size shows little, and it's their changes between members that test them. The runs have a frozen core, and on our test molecules r²SCAN's 2p shifts of Al, Si, P and S were on average 6 to 7% larger than all-electron PySCF's, by up to 0.6 eV, and some metals' were off by as large a share or more. A small shift whose initial- and final-state parts nearly cancel can be off by a larger one. A member with unlike atoms of an element gives the sort that its note names. Unless the quantity names an element, that atom can be of another element from one member to the next, as the one that binds comes first. Outside metals each face has its own zero, its vacuum level, so a change of binding energy between faces includes that of their potentials, and spectra wouldn't show it as it stands. Members can differ in their site and coverage, and their own records have the known errors."], "members": [{"member": "MoCl₅", "note": "2p3/2 of surface Ni bonded to 9 Ni, and to Mo of the species; its own record has a doubt; its sort is unchecked against measurements", "r²SCAN": 0.29, "RPBE": 0.36, "PBEsol": 0.39}, {"member": "MoO₂Cl₂", "note": "2p3/2 of surface Ni bonded to 9 Ni, and to O of the species; its own record has a doubt; its sort is unchecked against measurements", "r²SCAN": -0.04, "RPBE": -0.06, "PBEsol": -0.06}], "agreement": {"margin": 0.1, "all methods": {"on_each_member's_sign": {"agree": 1, "disagree": 0, "too_close_to_tell": 1}, "on_each_pair's_order": {"agree": 1, "disagree": 0}}, "RPBE against r²SCAN": {"on_each_member's_sign": {"agree": 1, "disagree": 0, "too_close_to_tell": 1}, "on_each_pair's_order": {"agree": 1, "disagree": 0}, "mean_difference": 0.025, "mean_absolute_difference_as_percent_of_the_mean_size": 27.3, "mean_absolute_difference_in_changes_between_members_as_percent_of_their_mean_size": 27.3}, "PBEsol against r²SCAN": {"on_each_member's_sign": {"agree": 1, "disagree": 0, "too_close_to_tell": 1}, "on_each_pair's_order": {"agree": 1, "disagree": 0}, "mean_difference": 0.04, "mean_absolute_difference_as_percent_of_the_mean_size": 36.4, "mean_absolute_difference_in_changes_between_members_as_percent_of_their_mean_size": 36.4}}}]}